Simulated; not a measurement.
{"property": "core-level binding energies and their shifts (XPS)", "surface": "bare Cu₂O(111)", "species": "ZnEt2 (diethylzinc), after a reaction on the surface. It is split into C2H5Zn (bonded to the surface's Cu and O) and C2H5O (with O from the slab, with no bond to the surface). Within the adsorbate 1 Zn–C bond opened. Within the slab 4 Cu–O bonds opened and 1 Cu–O bond formed.", "structure_from": "r²SCAN+rVV10 in our DFT code relaxed it, after a search with a learned potential. That search was for the whole adsorbate and met this product on the way, so other products may lie lower, and the barrier to it wasn't calculated. In that functional it lies at -2.60 eV from the clean slab and the free adsorbate.", "series": ["Core levels of the products of the adsorption of ZnEt2 on bare oxides, changing the oxide"], "slab": "The slab was cut from the bulk crystal, with 4 trilayers, of which the lowest 2 are held. Its back is bare and relaxed. Here its cell has 32 O, 64 Cu, Zn, 4 C and 10 H in all, on 1.24 nm², which makes 0.81 of the added species per nm². This is the stoichiometric face, whose singly bonded Cu have sunk sideways, 1.6 Å from their sites, and move easily. A face without them may be more stable, and wasn't tried. The clean face is metastable, as a rearranged form of a slab of 96 atoms lies about 0.1 eV lower in r²SCAN+rVV10.", "definition": "A binding energy is the energy that takes one electron out of that atom's core shell, with the other electrons relaxed and the nuclei held, as in the main line of an X-ray photoelectron spectrum (XPS). It counts from the clean face's vacuum level, with the substrate's own lines held where they are on the clean face, as spectra are aligned in practice. A measured spectrum counts from the sample's Fermi level, and so lies several eV lower, so it's the distances between the lines here, the substrate's included, that compare with one. A shift is this line less the other, so that a positive one is a higher binding energy. Its initial-state part is the change in the depth of the shell's Kohn–Sham level without a hole, and its final-state part is the rest, which is negative where the hole is better screened. Satellites, multiplets and vibrations are left out.", "method": "Plane-wave PAW DFT in VASP 6.6.1, in r²SCAN, HSE06 and PBEsol, all on that one structure, with a cutoff of 450 eV, real-space projectors, Gaussian smearing of 0.05 eV, the Γ point, and the Coulomb kernel cut off across the vacuum. The PAW files are O, Cu, Zn, C and H. Each energy is the difference of two self-consistent total energies, with and without the hole (ΔSCF). The hole is spherical and has no spin, and the rest of the core is frozen. The runs have no spin. The electron leaves the slab. Our own classical correction turns the thin slab, with a hole in every cell, into a thick solid with one hole. It treats the hole as a charge in a layered dielectric (after Komsa and Pasquarello, Phys. Rev. Lett. 110, 095505, 2013), whose permittivity is the slab's own answer to a field in r²SCAN. With a hole the bands' fillings are held, with few or no empty bands, so VASP's warnings of too few bands and of their order are expected. The energy is minimised until a step gains under 3 meV, or for at most 16 steps (twice, if those still gain over 30), in PBEsol from the ground state's orbitals, and then in each other functional from the last one's. That aims at the state which grows out of the ground state, though where the hole pulls an empty level down, electrons can drift into it. Charges are Bader's, from critic2, and count the hole's own. They're only a rough guide to a shift, since a hole makes its atom's basin swell, and the border between two atoms of one element moves easily. So a species' gain of Bader electrons overstates what the hole draws from the slab, most of all where its atom is bonded to the surface. A bond here is a distance within about 0.4 Å of the sum of two covalent radii.", "scale": "The calculation gives only differences, so each functional is made to match one measured line of each element, which no shift depends on: Zn 2p3/2 at 1021.8 eV from the Fermi level in zinc (as given by the X-Ray Data Booklet), with HSE06 made to match r²SCAN on ZnMe2 gas instead; C 1s at 290.84 eV in CH4 gas (as given by Wang and Chong, 2025); Cu 2p3/2 at 932.7 eV from the Fermi level in copper (as given by the X-Ray Data Booklet), with HSE06 made to match r²SCAN on Cu(hfac)(vtms) gas instead; O 1s at 539.9 eV in H2O gas (as given by Ozaki et al., 2016). ", "known_errors": "Our lab check was on OH, water and small molecules on oxides, half of them on TiO₂. r²SCAN missed 14 measured shifts between two lines of one element in one sample by 0.30 eV on average, or 11% of their mean size (HSE06 by 0.31 eV and PBEsol by 0.29 eV), and by 1.1 at most, and had the right sign in 14 of the 14 of 0.2 eV or more. It missed 4 distances between lines of unlike elements by 0.34 eV on average, or 0.16% (HSE06 by 0.26 eV and PBEsol by 0.53 eV), and by 0.5 at most. That met our own marks. It had no case like this one, with such a species on this sort of substrate, so these values' errors may be larger. A transition metal's own line in a compound is less sure: r²SCAN missed 6 measured shifts of Ti, Cr, Fe and Co between gases by 0.45 eV on average, or 18% (HSE06 by 0.30 eV). The scale of Zn and Cu is set in a metallic crystal, and carries over to other materials less well. On such scales r²SCAN's binding energies of gases were off from measurements by -0.1 to +0.1 eV for Sn, -1.2 to -0.3 eV for Ti, -1.1 to -0.3 eV for Cr, +0.3 to +0.4 eV for Fe and +0.2 to +0.9 eV for Co (at most 0.3%), and no other element was tested. A distance between such a line and another element's has that error too, and shifts between like compounds should be surer. On the molecules by which we chose the PAW files, r²SCAN's shifts differed on average from those of all-electron PySCF, whose whole core relaxes, by 0.14 eV for Zn (6%; 3 molecules; 0.29 eV in the final-state part alone), 0.05 eV for C (1%; 10 molecules; 0.03 eV in the final-state part alone), 0.09 eV for Cu (16%; 3 molecules; 0.10 eV in the final-state part alone) and 0.03 eV for O (2%; 8 molecules; 0.05 eV in the final-state part alone). In tests on a few insulators and semiconductors, a line moved by 0.03 eV on average and 0.16 at most with the holes twice as far apart, at the same coverage (21 holes, in PBEsol); by 0.03 eV on average and 0.10 at most with a thicker slab (9 holes, in PBEsol); by 0.01 eV on average and 0.08 at most with a finer k-mesh (15 holes, in PBEsol); by 0.03 eV on average and 0.13 at most with a cutoff of 600 eV and exact projectors (9 holes, in r²SCAN). Between our thin slabs of one compound, the distance of the substrate's own lines from each other varies by up to about 0.4 eV (0.7 in SrTiO₃). No shift of a surface species from a free molecule was checked against measurements, and such a one also has the error of the face's vacuum level. The lines are for this coverage, and include the field of the species in the other cells. In three PBEsol tests outside metals, a quarter of the coverage moved a line by 0.14 to 0.37 eV, or 14 to 27% of the species' change to the vacuum level. A line also depends on its structure: bonds 0.02 Å shorter moved one molecule's Hf 4f by 0.22 eV.", "doubts_on_the_structure": ["Its slab is in a rearranged form, 0.1 eV below that of the clean face whose lines are given here, and its energy counts from that lower one."], "not_calculated": "The lines of 2 further sorts of atom in or beside the species.", "substrate": {"about": "Its own lines are of a hole on one atom near the clean slab's middle, which is only 4 Å under its outermost atoms, moved by their initial-state shifts to the mean of that element's atoms there.", "binding_energy_eV": {"Cu 2p3/2": {"r²SCAN": 937.39, "HSE06": 937.46, "PBEsol": 937.4}, "O 1s": {"r²SCAN": 535.73, "HSE06": 535.67, "PBEsol": 536.01}}, "standard_deviation_of_those_atoms'_levels_in_r²SCAN_eV": {"Cu": 0.1, "O": 0.0}, "electronic_permittivity_in_the_slab's_middle_in_r²SCAN": 10.3, "change_of_the_vacuum_level_from_the_clean_face's_in_r²SCAN_eV": -0.89}, "lines": [{"line": "Zn 2p3/2", "atom": "Zn1", "which_is": "Zn in C2H5Zn, bonded to C, and to 2 O and Cu of the surface", "atoms_like_it_with_itself": 1, "bond_lengths_ang": {"C": [1.95], "surface O": [1.92, 2.03], "surface Cu": [2.6]}, "height_over_the_clean_face's_outermost_heavy_atom_ang": 1.3, "binding_energy_eV": {"r²SCAN": 1026.99, "HSE06": 1027.14, "PBEsol": 1026.91}, "shifts": [{"from": "free ZnEt2's Zn bonded to 2 C", "eV": {"r²SCAN": -1.43, "HSE06": -1.27, "PBEsol": -1.46}, "initial-state_part_in_r²SCAN_eV": 0.29, "final-state_part_in_r²SCAN_eV": -1.72}], "in_r²SCAN": {"bader_charge_without_and_with_the_hole_e": [1.0, 1.52], "species'_gain_of_bader_electrons_with_the_hole": 0.28, "correction_for_the_hole's_images_already_included_eV": 2.53}}, {"line": "C 1s", "atom": "C2", "which_is": "C in C2H5Zn, bonded to 3 H and C, and to Cu of the surface", "atoms_like_it_with_itself": 1, "bond_lengths_ang": {"H": [1.09, 1.12, 1.12], "C": [1.53], "surface Cu": [2.24]}, "height_over_the_clean_face's_outermost_heavy_atom_ang": 1.6, "binding_energy_eV": {"r²SCAN": 290.24, "HSE06": 290.45, "PBEsol": 290.21}, "shifts": [{"from": "free ZnEt2's C bonded to 3 H and C", "eV": {"r²SCAN": -0.12, "HSE06": 0.08, "PBEsol": -0.19}, "initial-state_part_in_r²SCAN_eV": 2.16, "final-state_part_in_r²SCAN_eV": -2.28}], "in_r²SCAN": {"bader_charge_without_and_with_the_hole_e": [-0.09, -1.09], "species'_gain_of_bader_electrons_with_the_hole": 0.27, "correction_for_the_hole's_images_already_included_eV": 2.53}}, {"line": "C 1s", "atom": "C3", "which_is": "C in C2H5, bonded to 2 H and C, and to O of the surface", "atoms_like_it_with_itself": 1, "bond_lengths_ang": {"H": [1.1, 1.1], "C": [1.51], "surface O": [1.44]}, "height_over_the_clean_face's_outermost_heavy_atom_ang": 2.0, "doubt": "Its energy was slow to settle, probably as electrons drifted into a level that the hole pulls down. So every functional's value may include some or all of that transfer, and a measured line may be split, or lie higher. ", "binding_energy_eV": {"r²SCAN": 291.3, "HSE06": 291.4, "PBEsol": 291.27}, "shifts": [{"from": "free ZnEt2's C bonded to 2 H, C and Zn", "eV": {"r²SCAN": 1.85, "HSE06": 1.93, "PBEsol": 1.65}, "initial-state_part_in_r²SCAN_eV": 2.84, "final-state_part_in_r²SCAN_eV": -0.99}], "in_r²SCAN": {"bader_charge_without_and_with_the_hole_e": [0.49, -0.59], "species'_gain_of_bader_electrons_with_the_hole": 0.6, "correction_for_the_hole's_images_already_included_eV": 2.73}}, {"line": "C 1s", "atom": "C4", "which_is": "C in C2H5Zn, bonded to 2 H, C and Zn", "atoms_like_it_with_itself": 1, "bond_lengths_ang": {"H": [1.09, 1.09], "C": [1.53], "Zn": [1.95]}, "height_over_the_clean_face's_outermost_heavy_atom_ang": 2.4, "binding_energy_eV": {"r²SCAN": 289.25, "HSE06": 289.35, "PBEsol": 289.35}, "shifts": [{"from": "free ZnEt2's C bonded to 2 H, C and Zn", "eV": {"r²SCAN": -0.21, "HSE06": -0.12, "PBEsol": -0.26}, "initial-state_part_in_r²SCAN_eV": 1.38, "final-state_part_in_r²SCAN_eV": -1.59}], "in_r²SCAN": {"bader_charge_without_and_with_the_hole_e": [-0.22, -1.1], "species'_gain_of_bader_electrons_with_the_hole": 0.26, "correction_for_the_hole's_images_already_included_eV": 2.73}}, {"line": "C 1s", "atom": "C5", "which_is": "C in C2H5, bonded to 3 H and C", "atoms_like_it_with_itself": 1, "bond_lengths_ang": {"H": [1.09, 1.09, 1.09], "C": [1.51]}, "height_over_the_clean_face's_outermost_heavy_atom_ang": 3.5, "binding_energy_eV": {"r²SCAN": 290.4, "HSE06": 290.48, "PBEsol": 290.38}, "shifts": [{"from": "free ZnEt2's C bonded to 3 H and C", "eV": {"r²SCAN": 0.03, "HSE06": 0.1, "PBEsol": -0.03}, "initial-state_part_in_r²SCAN_eV": 1.16, "final-state_part_in_r²SCAN_eV": -1.13}], "in_r²SCAN": {"bader_charge_without_and_with_the_hole_e": [0.01, -1.1], "species'_gain_of_bader_electrons_with_the_hole": 0.21, "correction_for_the_hole's_images_already_included_eV": 3.04}}, {"line": "Cu 2p3/2", "atom": "Cu6", "which_is": "surface Cu bonded to 2 H and O, and to C of the species", "atoms_like_it_with_itself": 1, "bond_lengths_ang": {"H": [1.84, 1.91], "O": [1.87], "species C": [2.24]}, "height_over_the_clean_face's_outermost_heavy_atom_ang": -0.6, "binding_energy_eV": {"r²SCAN": 937.95, "HSE06": 938.16, "PBEsol": 937.92}, "shifts": [{"from": "the substrate's own line", "eV": {"r²SCAN": 0.56, "HSE06": 0.69, "PBEsol": 0.52}, "initial-state_part_in_r²SCAN_eV": 0.16, "final-state_part_in_r²SCAN_eV": 0.4}], "in_r²SCAN": {"bader_charge_without_and_with_the_hole_e": [0.52, 1.05], "correction_for_the_hole's_images_already_included_eV": 2.24}}, {"line": "O 1s", "atom": "O7", "which_is": "surface O bonded to Cu, and to C and Zn of the species", "atoms_like_it_with_itself": 1, "bond_lengths_ang": {"Cu": [1.85], "species C": [1.44], "species Zn": [1.92]}, "height_over_the_clean_face's_outermost_heavy_atom_ang": 1.1, "binding_energy_eV": {"r²SCAN": 536.62, "HSE06": 536.64, "PBEsol": 536.79}, "shifts": [{"from": "the substrate's own line", "eV": {"r²SCAN": 0.89, "HSE06": 0.97, "PBEsol": 0.78}, "initial-state_part_in_r²SCAN_eV": -0.18, "final-state_part_in_r²SCAN_eV": 1.07}], "in_r²SCAN": {"bader_charge_without_and_with_the_hole_e": [-1.15, -0.72], "correction_for_the_hole's_images_already_included_eV": 2.57}}, {"line": "Cu 2p3/2", "atom": "Cu8", "which_is": "surface Cu bonded to O, and to Zn of the species", "atoms_like_it_with_itself": 1, "bond_lengths_ang": {"O": [1.96], "species Zn": [2.6]}, "height_over_the_clean_face's_outermost_heavy_atom_ang": -1.2, "binding_energy_eV": {"r²SCAN": 937.89, "HSE06": 938.04, "PBEsol": 937.85}, "shifts": [{"from": "the substrate's own line", "eV": {"r²SCAN": 0.49, "HSE06": 0.58, "PBEsol": 0.45}, "initial-state_part_in_r²SCAN_eV": 0.4, "final-state_part_in_r²SCAN_eV": 0.09}], "in_r²SCAN": {"bader_charge_without_and_with_the_hole_e": [0.16, 0.68], "correction_for_the_hole's_images_already_included_eV": 2.2}}, {"line": "O 1s", "atom": "O9", "which_is": "surface O bonded to 3 Cu, and to Zn of the species", "atoms_like_it_with_itself": 1, "bond_lengths_ang": {"Cu": [1.84, 1.85, 1.96], "species Zn": [2.03]}, "height_over_the_clean_face's_outermost_heavy_atom_ang": -0.3, "binding_energy_eV": {"r²SCAN": 535.52, "HSE06": 535.5, "PBEsol": 535.78}, "shifts": [{"from": "the substrate's own line", "eV": {"r²SCAN": -0.21, "HSE06": -0.17, "PBEsol": -0.23}, "initial-state_part_in_r²SCAN_eV": -0.28, "final-state_part_in_r²SCAN_eV": 0.07}], "in_r²SCAN": {"bader_charge_without_and_with_the_hole_e": [-1.14, -0.77], "correction_for_the_hole's_images_already_included_eV": 2.28}}], "agreement_of_the_functionals": {"shifts_whose_sign_they_agree_on": 7, "shifts_whose_sign_they_disagree_on": 0, "other_shifts_within_0.1_eV_of_zero_in_one_or_more": 2, "their_mean_span": "0.17 eV, or 27% of the shifts' mean size"}, "clean_face's_top_atoms'_binding_energies_in_r²SCAN_eV": ["O bonded to 3 Cu, 0.0 Å deep: 535.11", "Cu bonded to 2 O, 0.7 Å deep: 937.66", "O bonded to 4 Cu, 1.1 Å deep: 536.13", "Cu bonded to O, 1.2 Å deep: 937.54", "O bonded to 4 Cu, 2.5 Å deep: 535.58"], "structure": {"about": "In Å, with z along the outward normal. The atoms with lines are numbered, and the rest of the species and the slab's nearest atoms follow.", "cell_ang": [[11.965, 0.0, 0.0], [-5.982, 10.362, 0.0], [0.0, 0.0, 23.0]], "atoms": ["Zn1 0.00 0.00 0.00", "C2 -1.79 2.30 0.34", "C3 0.72 -2.78 0.75", "C4 -1.06 1.20 1.11", "C5 0.81 -2.24 2.16", "Cu6 -1.83 2.50 -1.90", "O7 0.84 -1.72 -0.20", "Cu8 -0.68 0.07 -2.51", "O9 0.91 0.80 -1.62", "H -2.28 3.06 0.95", "H -1.05 2.90 -0.28", "H -2.61 1.87 -0.27", "H -1.80 0.63 1.68", "H -0.39 1.66 1.84", "H -0.02 -1.55 2.36", "H 0.76 -3.05 2.88", "H 1.75 -1.71 2.30", "H 1.53 -3.49 0.56", "H -0.23 -3.31 0.59", "Cu 0.94 2.57 -2.12", "Cu 0.84 -2.20 -1.99", "Cu 2.52 0.02 -2.09", "O -2.22 2.55 -3.73", "Cu -2.20 -0.84 -4.13", "Cu -1.73 -2.08 -2.11", "Cu -3.11 0.12 -2.15", "Cu -0.73 1.72 -4.46", "Cu 0.77 -0.84 -4.49", "O -4.74 0.70 -1.43", "Cu -0.70 5.09 -2.13", "O -2.06 -3.82 -1.54", "Cu -2.26 4.27 -4.41", "O 0.79 0.89 -5.12", "Cu -5.17 2.36 -2.01", "Cu -3.76 5.02 -2.10", "Cu -0.78 -4.97 -2.12", "O -2.24 5.84 -1.57", "Cu -3.70 1.67 -4.42", "O 0.82 -2.56 -3.79", "O 1.02 4.42 -2.34", "Cu 2.28 1.79 -4.46"]}, "run_times": ["the ground state of a slab in VASP, in PBEsol and then r²SCAN and then HSE06, with its answer to a field (111 atoms): 2,348 s on 16 vCPUs (Intel Xeon).", "a core hole of a slab in VASP, in PBEsol and then r²SCAN and then HSE06, 9 runs (111 atoms): 1,680 to 2,392 s each on 16 vCPUs (AMD EPYC, Intel Xeon)."]}